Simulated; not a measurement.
{"formula": "BiTe2", "space_group": "C2/m", "property": "effective masses", "method": {"name": "HSE06 with spin–orbit coupling and without phonons, as the bare bands' conductivity masses, averaged over each edge's carriers at 300 K", "program": "dft"}, "notes": ["Coordinates of k are in the reciprocal axes of the conventional cell.", "The remaining notes are on the crystal's structure and ground state.", "Without spin–orbit coupling, the gap in r²SCAN+rVV10 of a compound of Pb, Bi or Po can be far wider than the real one, as it is in PbTe and Bi₂Te₃.", "With spin–orbit coupling a gap in r²SCAN+rVV10 is usually too narrow, so it needn't be nearer the real one than the gap without."], "caution": "Some of these results are doubtful; see the notes after them.", "structure": {"cell": {"a": 18.362, "b": 4.422, "c": 13.193, "beta": 128.14}, "sites": [["Bi", "4i", 0.1164, 0, 0.4045], ["Bi", "4i", 0.1969, 0, 0.0854], ["Te", "4i", 0.1542, 0, 0.8325], ["Te", "4i", 0.2954, 0, 0.6616], ["Te", "4i", 0.4082, 0, 0.4494], ["Te", "4i", 0.4624, 0, 0.0645]], "relaxed_in": "r²SCAN+rVV10", "starting_structure": "a guess, made by putting other elements into another crystal's structure, and relaxing or resizing it with learned potentials"}, "values": {"electron_mass_mₑ": 0.12, "electron_mass_in_the_lightest_direction_mₑ": 0.053, "electron_mass_in_the_heaviest_direction_mₑ": 0.69, "electron_density_of_states_mass_mₑ": 0.17, "effective_density_of_conduction_states_at_300_K_per_cm3": 1.7e+18, "hole_mass_mₑ": 0.18, "hole_mass_in_the_lightest_direction_mₑ": 0.13, "hole_mass_in_the_heaviest_direction_mₑ": 0.85, "hole_density_of_states_mass_mₑ": 0.34, "effective_density_of_valence_states_at_300_K_per_cm3": 5e+18}, "ground_state": {"method": "r²SCAN+rVV10", "program": "dft", "energy_above_hull_meV_per_atom": 47, "magnetic_order": "none"}, "notes_on_the_results": {"notes": ["Electrons at 300 K, from the DFT code's levels in HSE06, with spin–orbit coupling. The sums are on a k-mesh of 22,464 points, calculated only where there are carriers. HSE06's levels were found at 531 distinct points, and give a gap of 0.15 eV. The electrons lie in one valley at Γ. Another minimum is 0.15 eV further from the gap, in two valleys near k = (1, 0.24, −0.5).", "Over all their valleys, the conductivity mass is 0.053 mₑ along b, 0.20 at 2° from a and 0.69 at 2° from the normal to the ab plane, with a harmonic mean of 0.12. Within the layers the mass runs from 0.053 mₑ along b to 0.20 along a, with a harmonic mean of 0.084. The density-of-states mass is 0.17 mₑ, and so the complexity factor is 1.7, which is that mass over the conductivity mass's harmonic mean in all three directions, both unrounded, to the power 3/2. Among the calculated states within 0.1 eV of the edge and the valleys within 0.2 eV, the next band lies at least 0.52 eV higher at the same wavevector. At the centre of the edge's valley, the two are 0.69 eV apart.", "HSE06 can misplace one valley against another by 0.1 eV. The assured values, the least that such an error leaves, are 0.17 mₑ for the density-of-states mass and 1.7 for the complexity factor, with no valley beyond 0.2 eV moved towards the edge. Within such an error, in any valley, the conductivity mass is about 0.12 to 0.14 mₑ as the harmonic mean, 0.052 to 0.068 in the lightest direction and 0.68 to 0.69 in the heaviest.", "By our limits, HSE06 was made self-consistent on a thinned k-mesh here. In our tests such a mesh left light masses up to 18% off where the direct gap was under 0.8 eV.", "The least direct gap is only 0.30 eV. Light masses often go nearly as that gap, and then share HSE06's error in it. Their mean at 300 K can be well above the mass at the edge itself.", "Holes at 300 K, from the DFT code's levels in HSE06, with spin–orbit coupling. The sums are on a k-mesh of 76,800 points, calculated only where there are carriers. HSE06's levels were found at 2,082 distinct points, and give a gap of 0.15 eV. The holes lie in two valleys near k = (1, 0.25, −0.5). Another maximum is 0.15 eV further from the gap, in one valley at Γ.", "Over all their valleys, the conductivity mass is 0.13 mₑ along b, 0.14 at 11° from a and 0.85 at 11° from the normal to the ab plane, with a harmonic mean of 0.18. Within the layers the mass runs from 0.13 mₑ along b to 0.14 along a, with a harmonic mean of 0.13. The density-of-states mass is 0.34 mₑ, and so the complexity factor is 2.5, which is that mass over the conductivity mass's harmonic mean in all three directions, both unrounded, to the power 3/2. Among the calculated states within 0.1 eV of the edge and the valleys within 0.2 eV, the next band lies at least 0.21 eV lower at the same wavevector. At the centre of the edge's valley, the two are 0.30 eV apart.", "HSE06 can misplace one valley against another by 0.1 eV. The assured values, the least that such an error leaves, are 0.34 mₑ for the density-of-states mass and 2.5 for the complexity factor, with no valley beyond 0.2 eV moved towards the edge. Within such an error, in any valley, the conductivity mass is about 0.18 mₑ as the harmonic mean, 0.12 to 0.13 in the lightest direction and 0.85 to 0.89 in the heaviest.", "The remaining notes are on the crystal's structure and ground state.", "Learned potentials relaxed some other structures of this formula and put them higher, and DFT didn't calculate them, so one may still be lower."], "on_the_method": {"known_error": "We have no test on so narrow a gap, and in our tests on 15 crystals without moments and with gaps over 1 eV, HSE06's electron masses were typically 10% from the measured ones, while holes' are less sure."}}, "run_times": {"this_property": ["HSE06 single point with band energies (12 atoms, 48 k-points, bands at 6 k-points): 30 s on 32 vCPUs (AMD EPYC).", "r²SCAN single point with band energies, 2 runs (12 atoms, 24 k-points, bands at 48 k-points): 12 to 23 s each on 16 vCPUs (AMD EPYC).", "r²SCAN+SOC single point with band energies, 4 runs (12 atoms, 24 k-points, bands at 24 k-points): 62 to 75 s each on 32 vCPUs (AMD EPYC), summing to 4.7 min.", "HSE06+SOC single point with band energies, 310 runs (12 atoms, 16 k-points): from 2.0 min (bands at 1 k-point) to 9.9 min (bands at 9 k-points) on 32 vCPUs, summing to 18 h.", "Together these used 585 vCPU-hours."]}}